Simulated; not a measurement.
{"formula": "LiAl2PN4", "space_group": "I-42m", "property": "refractive index and optical absorption", "method": {"name": "r²SCAN by independent particles, moved to HSE06's gap, without excitons, local fields, phonons or spin–orbit coupling", "program": "dft", "known_error": "In our tests on 54 crystals with direct gaps over 1.2 eV, it missed the refractive index measured below the gap by 3% on average, while Abbe numbers were about a quarter too high, and absorption near the edge was often only half the measured."}, "notes": ["The remaining notes are on the crystal's structure and ground state.", "The gap in r²SCAN is typically 20 to 30% too narrow, by our tests."], "values": {"refractive_index_at_long_wavelengths": 1.98, "electronic_permittivity": 3.93, "refractive_index_at_589_nm": 2.01, "refractive_index_at_589_nm_by_polarisation": {"across c": 2.0, "along c": 2.04}, "birefringence_at_long_wavelengths": 0.038, "birefringence_at_589_nm": 0.043, "abbe_number": 45, "onset_of_direct_absorption_at_1_per_μm_eV": 5.72, "onset_above_band_gap_eV": 1.34, "onset_of_direct_absorption_at_10_per_μm_eV": 6.11, "direct_absorption_at_589_nm_per_μm": 0, "efficiency_of_an_ideal_solar_cell_0.5_μm_thick_by_direct_absorption_percent": 0.0}, "structure": {"cell": {"a": 4.465, "c": 7.878}, "sites": [["Li", "2a", 0, 0, 0], ["Al", "4d", 0, 0.5, 0.25], ["P", "2b", 0, 0, 0.5], ["N", "8i", 0.2121, 0.2121, 0.3778]], "relaxed_in": "r²SCAN", "starting_structure": "a calculated one from the Alexandria database"}, "ground_state": {"method": "r²SCAN", "program": "dft", "energy_above_hull_meV_per_atom": 3, "magnetic_order": "none"}, "notes_on_the_results": {"notes": ["Every transition is moved up by 0.71 eV, which makes the least direct gap 5.12 eV, as in HSE06. The band gap in HSE06 is 4.38 eV, and without phonons nothing is absorbed between the two.", "The transition across r²SCAN's least direct gap, at Γ, is forbidden or nearly so: its Kane energy 2|p|²/m is under 0.01 eV. The first transition at that point whose mean Kane energy is 1 eV or more lies 0.94 eV higher.", "Direct absorption that is under 1 per μm, but can still matter in a thick piece, begins at the least direct gap of 5.12 eV.", "Some polarisation reaches 1 per μm at 5.60 eV, and at 5.74 eV all of them do, a spread of 0.14 eV. By axis, it is first reached at 5.60 eV across c and 5.74 eV along c.", "Up to 12 eV, the mean ε₂, smoothed by 0.1 eV, has peaks of 6.1 at 8.9 eV and 6.4 at 11.3 eV.", "The onsets share the error of HSE06's gap. In our tests on crystals other than halides to which it gave 4 to 6 eV, HSE06 missed 14 measured band gaps by 0.4 eV on average, nearly always too narrow, and 28 edges of absorption by as much, either way."]}, "run_times": {"this_property": ["HSE06 single point with band energies (8 atoms, 75 k-points, bands at 4 k-points): 6 s on 16 vCPUs (Intel Xeon).", "r²SCAN single point with independent-particle optics (8 atoms, 200 k-points, 100-point k-mesh for the optics, 37 bands, k·p interpolation between the k-points): 14 s on 4 vCPUs (Intel Xeon).", "r²SCAN single point with independent-particle optics (8 atoms, 200 k-points, 1 k-point for the optics, 13 empty bands): 10 s on 4 vCPUs (Intel Xeon).", "Together these used 3.2 vCPU-minutes."]}}